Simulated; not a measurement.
{"formula": "YAu2Zn", "space_group": "Fm-3m", "property": "relaxed structure and formation energy", "method": {"name": "r²SCAN", "program": "our DFT code", "known_error": "On alloys and other crystals with few anions or none in our tests, it missed measured formation enthalpies by 0.05 eV per atom and volumes by 1.5% on average. Its competing phases and elements may have used any of our builds. Put on one zero, their energies agreed within 0.13 meV per atom in nine of ten, but about one magnetic run in fifty ended in another state."}, "notes": ["A learned potential took the relaxation's first steps, and DFT finished it. No distortion of lower symmetry was looked for, except any that an order of spins or orbitals brings, so the crystal may be unstable against one.", "The values with spin–orbit coupling rest on a further run, with no atom moved. All the others leave it out. In our tests on six compounds, our DFT code and VASP differed by 0.01 eV per atom on average in the coupling's effect on the formation energy.", "The hull is built from a list of measured and predicted phases of these elements, in the same method. Most of those were relaxed by a learned potential and then loosely by DFT, which in a few left the potential's cell as it was.", "In our tests the cohesive energies of 22 transition metals missed by 0.4 eV per atom on average, and a compound carries its elements' errors in proportion.", "The states at the Fermi level are averaged over about 0.1 eV.", "The formation energy is relative to hcp Y (ferromagnetic in r²SCAN, unlike the real metal; the moments lower that metal by about 40 meV per Y atom), fcc Au and hcp Zn.", "Our list of phases has no other structure of this formula, so none was compared."], "structure": {"cell": {"a": 6.781}, "sites": [["Y", "4a", 0, 0, 0], ["Au", "8c", 0.25, 0.25, 0.25], ["Zn", "4b", 0.5, 0.5, 0.5]], "relaxed_in": "r²SCAN", "before_relaxation": {"source": "a guess, made by putting other elements into another crystal's structure, and relaxing or resizing it with learned potentials", "space_group": "Fm-3m", "cell": {"a": 6.778}, "sites": [["Y", "4a", 0, 0, 0], ["Au", "8c", 0.25, 0.25, 0.25], ["Zn", "4b", 0.5, 0.5, 0.5]]}}, "values": {"formation_energy_eV_per_atom": -0.655, "energy_above_hull_meV_per_atom": 73, "cohesive_energy_eV_per_atom": 3.76, "band_gap_eV": 0.0, "states_at_fermi_level_per_eV_per_atom": 0.47, "unenhanced_sommerfeld_coefficient_mJ_per_K2_per_mol_of_atoms": 1.1, "density_g_per_cm3": 11.68, "volume_Å3_per_atom": 19.48, "magnetic_order": "none", "formation_energy_with_spin_orbit_eV_per_atom": -0.666, "band_gap_with_spin_orbit_eV": 0.0, "states_at_fermi_level_with_spin_orbit_per_eV_per_atom": 0.42, "dimensions_of_bonding": 3, "is_polar": false, "nearest_neighbours_Å": {"Au–Zn": 2.94, "Y–Au": 2.94}, "neighbours": {"Y": "8 Au at 2.94 Å and 6 Zn at 3.39 Å", "Au": "4 Y at 2.94 Å, 4 Zn at 2.94 Å and 6 Au at 3.39 Å", "Zn": "8 Au at 2.94 Å and 6 Y at 3.39 Å"}, "lowest_mixture_of_other_formulas": [{"formula": "YAu2", "space_group": "I4/mmm", "share_of_atoms": 0.5, "formation_energy_eV_per_atom": -0.919, "structure_is_from": "the Materials Project"}, {"formula": "YAu2Zn3", "space_group": "P6/mmm", "share_of_atoms": 0.5, "formation_energy_eV_per_atom": -0.538, "structure_is_from": "OQMD"}], "energy_above_that_mixture_meV_per_atom": 73}, "notes_on_the_results": {"notes": ["The relaxed crystal is itself among the listed phases, one built by analogy with a form of SmAu₂Zn.", "No lower state came from starting with parallel or opposed spins."]}, "run_times": {"relaxation_and_ground_state": ["The learned potential PET-MAD, first guess at the structure, which DFT may not use (4 atoms): 13 s on 4 vCPUs (AMD EPYC).", "Our DFT code, r²SCAN single point, 8 runs: from 4 s (4 atoms, 432 k-points, spin-polarised, light settings) to 12 s (8 atoms, 256 k-points, spin-polarised, light settings) on 4 vCPUs (Intel Xeon), summing to 55 s.", "Our DFT code, r²SCAN relaxation, 2 runs (4 atoms, 4 steps): 8 s (8×8×8 k-mesh) and 20 s (14×14×14 k-mesh) on 4 vCPUs (Intel Xeon).", "Our DFT code, r²SCAN single point with band energies (4 atoms, 8×8×8 k-mesh, bands at 108 k-points): 11 s on 4 vCPUs (Intel Xeon).", "Our DFT code, r²SCAN single point with density of states (4 atoms, 12×12×12 k-mesh): 11 s on 4 vCPUs (Intel Xeon).", "Our DFT code, r²SCAN+SOC single point with density of states (4 atoms, 12×12×12 k-mesh): 10 s on 16 vCPUs (Intel Xeon).", "Together these used 11 vCPU-minutes."]}}